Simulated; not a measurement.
{"material": "Pt₃Sn(111) on O-ended PtCoO₂(0001) (delafossite structure)", "family": "metal films on metallic oxides", "design": {"metal": "Pt3Sn(111)", "substrate": "PtCoO2(0001):O"}, "interface": "Pt₃Sn(111) on O-ended PtCoO₂(0001) (delafossite structure)", "metal_structure": "L1₂", "model": "A clean film on a clean face, at 0 K. It is strained to a common cell with at least six of its atoms to a layer, and never to a smaller one or a multiple of that, even where the two lattices match, so it usually meets the face at many different sites. The work of adhesion is the work to part them, or twice the metal's surface energy if that is less. The contact angle follows from it by the Young–Dupré equation.", "method": "r²SCAN+rVV10 with PAW at 450 eV, in the DFT code. The learned potential PET-MAD searched for the face's reconstruction and the film's placing, and DFT relaxed the lowest that it found, with the ceramic's lower half held and the film's outer layers rigid. There is no dipole correction. Each material's crystal and surface energy, and an insulator's band edges, were calculated once beforehand, and aren't among this design's timed runs.", "check_against_measurements": {"summary": "No measurement of wetting was found for these crystals, so the values are unchecked. On insulating oxides and halides, the same method's changes were 0.73 J/m² off, against 0.84 for predicting none.", "properties": {}}, "warnings": ["This face's ending names its highest atoms, or an ionic crystal's highest cation, which needn't make up its whole outer plane.", "The film is perfectly ordered, and none of its elements is let gather at a face. Its contact angle is only formal."], "caution": "Some of these results are doubtful; see the notes after them.", "work_of_adhesion_J_per_m2": 2.68, "work_to_part_J_per_m2": 2.68, "work_to_part_before_sides_relax_J_per_m2": 3.11, "work_to_part_by_PET_MAD_J_per_m2": 1.71, "given_back_as_sides_relax_J_per_m2": {"film": 0.26, "ceramic": 0.17}, "contact_angle_degrees": 55, "metal_surface_energy_J_per_m2": 1.71, "ceramic_surface_energy_mean_of_both_faces_J_per_m2": 2.87, "first_layer_above_highest_ceramic_atom_angstrom": 2.11, "first_layer_to_nearest_ceramic_atom": {"Pt–Pt": {"least_angstrom": 6.2, "mean_angstrom": 6.26, "film_atoms": 9, "film_atoms_near_the_least": 9, "near_means_within_angstrom": 0.35}, "Pt–O": {"least_angstrom": 2.09, "mean_angstrom": 2.13, "film_atoms": 9, "film_atoms_near_the_least": 9, "near_means_within_angstrom": 0.35}, "Pt–Co": {"least_angstrom": 3.42, "mean_angstrom": 3.47, "film_atoms": 9, "film_atoms_near_the_least": 9, "near_means_within_angstrom": 0.35}, "Sn–Pt": {"least_angstrom": 6.25, "mean_angstrom": 6.25, "film_atoms": 3, "film_atoms_near_the_least": 3, "near_means_within_angstrom": 0.35}, "Sn–O": {"least_angstrom": 2.12, "mean_angstrom": 2.12, "film_atoms": 3, "film_atoms_near_the_least": 3, "near_means_within_angstrom": 0.35}, "Sn–Co": {"least_angstrom": 3.46, "mean_angstrom": 3.46, "film_atoms": 3, "film_atoms_near_the_least": 3, "near_means_within_angstrom": 0.35}}, "in_the_top_angstrom_of_a_cell_of_the_bare_face": "1 O and 1 Co", "area_angstrom2": 89.0, "film_principal_strains": [0.0321, 0.0321], "angle_as_laid_between_film_shortest_in_plane_bond_and_face_shortest_repeat_degrees": 16.1, "k_mesh": [3, 3, 1], "crystals": ["PtCoO₂ is indexed in R-3m, with a = 2.811 Å, c = 17.763 Å, as DFT relaxed it. It started from the Materials Project's entry mp-19210, which PET-MAD relaxed first.", "Pt₃Sn is indexed in Pm-3m, with a = 4.010 Å, as DFT relaxed it. It started from the Crystallography Open Database's entry 1523555, which PET-MAD relaxed first."], "registry": "Every atom of the first layer ends atop one O of the ceramic, within 0.14 Å sideways.", "structure_relaxed_by_PET_MAD": {"cell_angstrom": [[-9.84, 2.435, 0.0], [2.811, -9.739, 0.0], [0.0, 0.0, 30.045]], "elements": ["Pt", "Pt", "Pt", "Pt", "Pt", "Pt", "Pt", "Pt", "Pt", "Pt", "Pt", "Pt", "Pt", "O", "O", "O", "O", "O", "O", "O", "O", "O", "O", "O", "O", "O", "Co", "Co", "Co", "Co", "Co", "Co", "Co", "Co", "Co", "Co", "Co", "Co", "Co", "O", "O", "O", "O", "O", "O", "O", "O", "O", "O", "O", "O", "O", "Pt", "Pt", "Pt", "Pt", "Pt", "Pt", "Pt", "Pt", "Pt", "Pt", "Pt", "Pt", "Pt", "O", "O", "O", "O", "O", "O", "O", "O", "O", "O", "O", "O", "O", "Co", "Co", "Co", "Co", "Co", "Co", "Co", "Co", "Co", "Co", "Co", "Co", "Co", "O", "O", "O", "O", "O", "O", "O", "O", "O", "O", "O", "O", "O", "Pt", "Pt", "Pt", "Pt", "Pt", "Pt", "Pt", "Pt", "Pt", "Sn", "Sn", "Sn", "Pt", "Pt", "Pt", "Pt", "Pt", "Pt", "Pt", "Pt", "Pt", "Sn", "Sn", "Sn", "Pt", "Pt", "Pt", "Pt", "Pt", "Pt", "Pt", "Pt", "Pt", "Sn", "Sn", "Sn", "Pt", "Pt", "Pt", "Pt", "Pt", "Pt", "Pt", "Pt", "Pt", "Sn", "Sn", "Sn"], "positions_angstrom": [[-2.809, -6.499, 5.5], [-4.215, -4.064, 5.5], [-5.621, -1.63, 5.5], [-7.026, 0.805, 5.5], [0.002, -6.499, 5.5], [-1.404, -4.064, 5.5], [-2.809, -1.63, 5.5], [-4.215, 0.805, 5.5], [-7.026, -4.064, 5.5], [-8.432, -1.63, 5.5], [0.002, -1.63, 5.5], [1.408, -8.934, 5.5], [-5.621, -6.499, 5.5], [-2.811, -6.492, 7.541], [-4.216, -4.057, 7.541], [-5.622, -1.623, 7.541], [-7.028, 0.812, 7.541], [0.001, -6.492, 7.541], [-1.405, -4.057, 7.541], [-2.811, -1.623, 7.541], [-4.216, 0.812, 7.541], [-7.028, -4.057, 7.541], [-8.433, -1.623, 7.541], [0.001, -1.623, 7.541], [1.406, -8.927, 7.541], [-5.622, -6.492, 7.541], [-4.216, -7.304, 8.509], [-5.622, -4.869, 8.509], [-7.028, -2.434, 8.509], [-8.433, 0.0, 8.509], [-1.405, -7.304, 8.509], [-2.811, -4.869, 8.509], [-4.216, -2.434, 8.509], [-5.622, 0.0, 8.509], [1.406, -7.304, 8.509], [0.001, -4.869, 8.509], [-1.405, -2.434, 8.509], [-2.811, 0.0, 8.509], [-7.028, -7.304, 8.509], [-4.217, -5.681, 9.483], [-5.623, -3.246, 9.483], [-7.028, -0.812, 9.483], [-8.434, 1.623, 9.483], [-1.406, -5.681, 9.483], [-2.811, -3.246, 9.483], [-4.217, -0.812, 9.483], [-2.811, -8.116, 9.483], [1.406, -5.681, 9.483], [0.0, -3.246, 9.483], [-1.406, -0.812, 9.483], [0.0, -8.116, 9.483], [-7.028, -5.681, 9.483], [-4.223, -5.682, 11.488], [-5.626, -3.247, 11.487], [-7.033, -0.81, 11.488], [-8.438, 1.621, 11.491], [-1.41, -5.681, 11.485], [-2.813, -3.247, 11.488], [-4.219, -0.815, 11.487], [-2.815, -8.117, 11.485], [1.404, -5.679, 11.487], [-0.005, -3.245, 11.491], [-1.407, -0.812, 11.491], [-0.002, -8.116, 11.485], [-7.033, -5.684, 11.488], [-4.224, -5.68, 13.48], [-5.626, -3.245, 13.481], [-7.034, -0.806, 13.486], [-8.439, 1.62, 13.49], [-1.409, -5.674, 13.476], [-2.81, -3.244, 13.487], [-4.217, -0.813, 13.478], [-2.818, -8.116, 13.476], [1.405, -5.674, 13.478], [-0.007, -3.239, 13.489], [-1.403, -0.808, 13.49], [0.002, -8.115, 13.476], [-7.032, -5.683, 13.488], [-2.796, -6.494, 14.446], [-4.219, -4.061, 14.451], [-5.623, -1.617, 14.45], [-7.029, 0.809, 14.456], [-0.016, -6.504, 14.445], [-1.415, -4.056, 14.457], [-2.816, -1.624, 14.449], [-4.227, 0.832, 14.446], [-7.037, -4.054, 14.45], [-8.435, -1.62, 14.449], [-0.004, -1.62, 14.47], [1.405, -8.92, 14.457], [-5.628, -6.489, 14.451], [-4.203, -7.296, 15.407], [-5.631, -4.864, 15.399], [-7.027, -2.428, 15.396], [-8.431, -0.001, 15.43], [-1.408, -7.302, 15.392], [-2.808, -4.878, 15.429], [-4.218, -2.437, 15.398], [-5.618, 0.012, 15.426], [1.392, -7.3, 15.427], [-0.007, -4.883, 15.405], [-1.415, -2.435, 15.43], [-2.827, 0.016, 15.407], [-7.03, -7.293, 15.432], [-7.017, -2.463, 17.486], [-6.847, -7.33, 17.557], [-12.587, -2.408, 17.62], [-5.591, -4.841, 17.49], [-11.308, 0.179, 17.55], [-12.704, -7.26, 17.611], [-14.083, 0.022, 17.489], [-8.552, -0.136, 17.55], [-8.445, -4.922, 17.614], [-9.864, -2.533, 17.551], [-12.722, 2.521, 17.552], [-4.105, -7.272, 17.556], [-9.362, -0.822, 19.971], [-10.899, -6.527, 19.931], [-5.148, -4.857, 20.014], [-9.934, -3.746, 19.932], [-14.254, 0.39, 20.019], [-5.793, -7.71, 19.964], [-7.219, -2.81, 20.016], [-11.459, 1.262, 19.965], [-12.817, -4.298, 19.926], [-12.153, -1.495, 19.988], [-6.62, -0.043, 19.996], [-7.832, -5.722, 19.984], [-8.402, -4.049, 22.23], [-12.618, 0.009, 22.23], [-4.184, -8.107, 22.23], [-7.699, -1.208, 22.23], [-9.104, -6.889, 22.23], [-13.321, -2.832, 22.23], [-10.51, -2.02, 22.23], [-14.727, 2.038, 22.23], [-6.293, -6.078, 22.23], [-5.59, -3.237, 22.23], [-9.807, 0.82, 22.23], [-11.213, -4.86, 22.23], [-6.059, -1.614, 24.545], [-7.464, -7.295, 24.545], [-11.681, -3.237, 24.545], [-6.762, -4.455, 24.545], [-10.978, -0.397, 24.545], [-12.384, -6.078, 24.545], [-13.79, -1.208, 24.545], [-8.167, 0.415, 24.545], [-9.573, -5.266, 24.545], [-8.87, -2.426, 24.545], [-13.087, 1.632, 24.545], [-4.653, -6.484, 24.545]]}, "structure_relaxed_by_DFT": {"cell_angstrom": [[-9.84, 2.435, 0.0], [2.811, -9.739, 0.0], [0.0, 0.0, 30.045]], "elements": ["Pt", "Pt", "Pt", "Pt", "Pt", "Pt", "Pt", "Pt", "Pt", "Pt", "Pt", "Pt", "Pt", "O", "O", "O", "O", "O", "O", "O", "O", "O", "O", "O", "O", "O", "Co", "Co", "Co", "Co", "Co", "Co", "Co", "Co", "Co", "Co", "Co", "Co", "Co", "O", "O", "O", "O", "O", "O", "O", "O", "O", "O", "O", "O", "O", "Pt", "Pt", "Pt", "Pt", "Pt", "Pt", "Pt", "Pt", "Pt", "Pt", "Pt", "Pt", "Pt", "O", "O", "O", "O", "O", "O", "O", "O", "O", "O", "O", "O", "O", "Co", "Co", "Co", "Co", "Co", "Co", "Co", "Co", "Co", "Co", "Co", "Co", "Co", "O", "O", "O", "O", "O", "O", "O", "O", "O", "O", "O", "O", "O", "Pt", "Pt", "Pt", "Pt", "Pt", "Pt", "Pt", "Pt", "Pt", "Sn", "Sn", "Sn", "Pt", "Pt", "Pt", "Pt", "Pt", "Pt", "Pt", "Pt", "Pt", "Sn", "Sn", "Sn", "Pt", "Pt", "Pt", "Pt", "Pt", "Pt", "Pt", "Pt", "Pt", "Sn", "Sn", "Sn", "Pt", "Pt", "Pt", "Pt", "Pt", "Pt", "Pt", "Pt", "Pt", "Sn", "Sn", "Sn"], "positions_angstrom": [[-2.809, -6.499, 5.5], [-4.215, -4.064, 5.5], [-5.621, -1.63, 5.5], [-7.026, 0.805, 5.5], [0.002, -6.499, 5.5], [-1.404, -4.064, 5.5], [-2.809, -1.63, 5.5], [-4.215, 0.805, 5.5], [-7.026, -4.064, 5.5], [-8.432, -1.63, 5.5], [0.002, -1.63, 5.5], [1.408, -8.934, 5.5], [-5.621, -6.499, 5.5], [-2.811, -6.492, 7.541], [-4.216, -4.057, 7.541], [-5.622, -1.623, 7.541], [-7.028, 0.812, 7.541], [0.001, -6.492, 7.541], [-1.405, -4.057, 7.541], [-2.811, -1.623, 7.541], [-4.216, 0.812, 7.541], [-7.028, -4.057, 7.541], [-8.433, -1.623, 7.541], [0.001, -1.623, 7.541], [1.406, -8.927, 7.541], [-5.622, -6.492, 7.541], [-4.216, -7.304, 8.509], [-5.622, -4.869, 8.509], [-7.028, -2.434, 8.509], [-8.433, 0.0, 8.509], [-1.405, -7.304, 8.509], [-2.811, -4.869, 8.509], [-4.216, -2.434, 8.509], [-5.622, 0.0, 8.509], [1.406, -7.304, 8.509], [0.001, -4.869, 8.509], [-1.405, -2.434, 8.509], [-2.811, 0.0, 8.509], [-7.028, -7.304, 8.509], [-4.217, -5.681, 9.483], [-5.623, -3.246, 9.483], [-7.028, -0.812, 9.483], [-8.434, 1.623, 9.483], [-1.406, -5.681, 9.483], [-2.811, -3.246, 9.483], [-4.217, -0.812, 9.483], [-2.811, -8.116, 9.483], [1.406, -5.681, 9.483], [0.0, -3.246, 9.483], [-1.406, -0.812, 9.483], [0.0, -8.116, 9.483], [-7.028, -5.681, 9.483], [-4.219, -5.68, 11.479], [-5.62, -3.244, 11.477], [-7.028, -0.807, 11.478], [-8.434, 1.623, 11.482], [-1.405, -5.679, 11.476], [-2.806, -3.244, 11.478], [-4.212, -0.812, 11.479], [-2.808, -8.115, 11.476], [1.409, -5.674, 11.479], [0.001, -3.241, 11.482], [-1.4, -0.81, 11.482], [0.004, -8.111, 11.476], [-7.027, -5.681, 11.478], [-4.216, -5.683, 13.468], [-5.619, -3.242, 13.464], [-7.027, -0.803, 13.469], [-8.433, 1.621, 13.477], [-1.403, -5.675, 13.463], [-2.803, -3.243, 13.47], [-4.206, -0.807, 13.467], [-2.808, -8.113, 13.462], [1.406, -5.672, 13.467], [-0.001, -3.236, 13.477], [-1.394, -0.806, 13.477], [0.006, -8.111, 13.463], [-7.027, -5.681, 13.47], [-2.786, -6.494, 14.434], [-4.212, -4.06, 14.438], [-5.614, -1.615, 14.437], [-7.019, 0.81, 14.44], [-0.011, -6.504, 14.434], [-1.41, -4.055, 14.441], [-2.806, -1.626, 14.437], [-4.218, 0.837, 14.434], [-7.03, -4.051, 14.438], [-8.425, -1.614, 14.437], [0.004, -1.619, 14.462], [1.413, -8.915, 14.441], [-5.625, -6.486, 14.438], [-4.201, -7.303, 15.405], [-5.629, -4.863, 15.382], [-7.018, -2.423, 15.38], [-8.413, 0.004, 15.418], [-1.401, -7.3, 15.398], [-2.803, -4.872, 15.415], [-4.21, -2.44, 15.381], [-5.615, 0.012, 15.413], [1.402, -7.301, 15.415], [-0.004, -4.874, 15.404], [-1.41, -2.445, 15.419], [-2.81, 0.016, 15.404], [-7.032, -7.286, 15.421], [-7.006, -2.475, 17.471], [-6.895, -7.311, 17.555], [-12.576, -2.433, 17.592], [-5.582, -4.829, 17.472], [-11.293, 0.122, 17.549], [-12.676, -7.237, 17.589], [-14.096, 0.017, 17.472], [-8.503, -0.102, 17.547], [-8.466, -4.918, 17.592], [-9.853, -2.51, 17.525], [-12.703, 2.498, 17.525], [-4.128, -7.275, 17.527], [-9.376, -0.832, 19.929], [-10.887, -6.528, 19.894], [-5.16, -4.874, 19.985], [-9.943, -3.735, 19.896], [-14.239, 0.391, 19.988], [-5.784, -7.718, 19.925], [-7.232, -2.796, 19.987], [-11.464, 1.272, 19.924], [-12.832, -4.315, 19.891], [-12.167, -1.52, 19.979], [-6.606, -0.048, 19.983], [-7.849, -5.707, 19.978], [-8.406, -4.049, 22.184], [-12.623, 0.009, 22.184], [-4.189, -8.107, 22.184], [-7.703, -1.208, 22.184], [-9.108, -6.889, 22.184], [-13.326, -2.832, 22.184], [-10.514, -2.02, 22.184], [-14.731, 2.038, 22.184], [-6.297, -6.078, 22.184], [-5.594, -3.237, 22.184], [-9.811, 0.82, 22.184], [-11.217, -4.86, 22.184], [-6.063, -1.614, 24.499], [-7.469, -7.295, 24.499], [-11.686, -3.237, 24.499], [-6.766, -4.455, 24.499], [-10.983, -0.397, 24.499], [-12.388, -6.078, 24.499], [-13.794, -1.208, 24.499], [-8.171, 0.415, 24.499], [-9.577, -5.266, 24.499], [-8.874, -2.426, 24.499], [-13.091, 1.632, 24.499], [-4.657, -6.484, 24.499]]}, "notes_on_the_results": {"known_limit": "The work to part is the strained film's, while the metal's surface energy is the unstrained one. The contact angle, the cap on the work of adhesion and any interface energy therefore mix the two, and may be biased where the strain changes the film's area by over 5%, as it does in this cell. The size of that bias wasn't calculated. There is no Hubbard U, and no spin unless the metal is a magnet, so the oxide's metal ions at the cut face may be poorly described. ", "warnings": ["The first layer's atoms have moved sideways against one another by 1.0 Å in rms, so that layer has turned or rearranged under the rest of the film, and the results are for that structure. In PET-MAD this placing takes 1.71 J/m² to part, against a median of 1.66 for all 16.", "Relaxed from where they part, the two sides would give 2.82 J/m². The work to part is less, since a side lies lower when it's relaxed as it was first made."]}, "run_times": ["search of a film's placings with PET-MAD (152 atoms): 177 s on 16 vCPUs (AMD EPYC).", "r²SCAN+rVV10 relaxation of a slab, 5 runs (48 to 152 atoms): 49 to 475 s each on 16 vCPUs (AMD EPYC, Intel Xeon)."]}